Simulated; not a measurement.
{"formula": "Rb2Li2P2Se6", "space_group": "C2/m", "property": "relaxed structure and formation energy", "method": {"name": "r²SCAN+rVV10", "program": "dft"}, "notes": ["The hull is built from a list of measured and predicted phases of these elements, in the same method. Most of those were relaxed by a learned potential and then loosely by DFT, which in a few left the potential's cell as it was.", "A label such as Se1 counts that element's sites, in the structure's order.", "The formation energy is relative to bcc Rb, bcc Li, black P (measured enthalpies usually start from red P or else from white P, which lies higher) and trigonal Se.", "Our list of phases has no other structure of this formula, so none was compared.", "The gap in r²SCAN+rVV10 is typically 20 to 30% too narrow, by our tests."], "structure": {"cell": {"a": 12.624, "b": 7.436, "c": 7.36, "beta": 97.92}, "sites": [["Rb", "4i", 0.159, 0, 0.3494], ["Li", "4g", 0, 0.3091, 0], ["P", "4i", 0.4799, 0, 0.345], ["Se", "4i", 0.369, 0, 0.7698], ["Se", "8j", 0.1079, 0.2519, 0.7315]], "relaxed_in": "r²SCAN+rVV10", "before_relaxation": {"source": "a calculated one from the Alexandria database", "space_group": "C2/m", "cell": {"a": 12.972, "b": 7.603, "c": 7.548, "beta": 91.33}, "sites": [["Rb", "4i", 0.1597, 0, 0.3345], ["Li", "4g", 0, 0.3146, 0], ["P", "4i", 0.4818, 0, 0.3494], ["Se", "4i", 0.3719, 0, 0.7948], ["Se", "8j", 0.1034, 0.255, 0.7128]]}}, "values": {"formation_energy_eV_per_atom": -0.881, "energy_above_hull_meV_per_atom": 39, "cohesive_energy_eV_per_atom": 3.23, "band_gap_eV": 1.65, "gap_is_direct": false, "least_direct_gap_eV": 1.68, "density_g_per_cm3": 3.5, "volume_Å3_per_atom": 28.52, "magnetic_order": "none", "dimensions_of_bonding": 3, "is_polar": false, "nearest_neighbours_Å": {"P–Se": 2.19, "Li–Se": 2.59, "Rb–Se": 3.51}, "neighbours": {"Rb": "9 Se at 3.51 to 3.83 Å and 2 Li at 3.81 Å", "Li": "4 Se (2 at 2.59 and 2 at 2.62 Å) [LiSe₄, with angles of 87, 103, 114 and 161°]", "P": "3 Se at 2.19 Å and 1 P at 2.27 Å", "Se1": "1 P at 2.19 Å, 2 Li at 2.62 Å and 3 Rb (1 at 3.79 and 2 at 3.83 Å)", "Se2": "1 P at 2.19 Å, 1 Li at 2.59 Å and 3 Rb (1 at 3.51, 1 at 3.59 and 1 at 3.83 Å)"}, "shortest_distances_of_other_pairs_Å": {"Li–Li": 2.84, "Rb–P": 4.06}, "lowest_mixture_of_other_formulas": [{"formula": "Li4P2Se6", "space_group": "P-3m1", "share_of_atoms": 0.5, "formation_energy_eV_per_atom": -0.858, "structure_is_by_analogy": true}, {"formula": "Rb4P2Se6", "space_group": "P2_1/c", "share_of_atoms": 0.5, "formation_energy_eV_per_atom": -0.981, "structure_is_by_analogy": true}], "energy_above_that_mixture_meV_per_atom": 39}, "notes_on_the_results": {"notes": ["DFT reaches this structure both by itself and after a learned potential has taken the relaxation's first steps. No distortion of lower symmetry was looked for, except any that an order of spins or orbitals brings, so the crystal may be unstable against one.", "Through its 4 Se, Li shares edges with 1 Li and 2 P. Through its 3 Se, P shares edges with 2 Li. That count leaves out Rb.", "No moments survive from a start with parallel spins.", "The band gap is indirect, from Γ to the zone-boundary point k = (0, 0, 0.5). The least direct gap lies at Γ. Here k is in the reciprocal axes of the conventional cell."], "on_the_method": {"known_error": "On compounds with a large volume per atom in our tests, it missed measured formation enthalpies by 0.06 eV per atom and volumes by 1.7% on average. Its competing phases and elements may have used any of our builds. Put on one zero, their energies agreed within 0.13 meV per atom in nine of ten, but about one magnetic run in fifty ended in another state."}}, "run_times": {"relaxation_and_ground_state": ["The learned potential PET-MAD, first guess at the structure, which DFT may not use (12 atoms): 10 s on 4 vCPUs (Intel Xeon).", "r²SCAN+rVV10 single point, 2 runs (12 atoms, 3×3×3 k-mesh, spin-polarised): 30 to 31 s each on 4 vCPUs (Intel Xeon).", "r²SCAN+rVV10 single point (12 atoms, 5×5×5 k-mesh): 6 s on 16 vCPUs (Intel Xeon).", "r²SCAN+rVV10 relaxation, 2 runs (12 atoms): 4 s (24 k-points, 2 steps) and 7 s (3×3×3 k-mesh, 8 steps) on 16 vCPUs (Intel Xeon).", "r²SCAN+rVV10 relaxation (12 atoms, 18 k-points, 8 steps): 39 s on 4 vCPUs (Intel Xeon).", "r²SCAN+rVV10 single point with band energies (12 atoms, 30 k-points, bands at 75 k-points): 11 s on 16 vCPUs (Intel Xeon).", "r²SCAN+rVV10 single point with band energies, 2 runs (12 atoms, 30 k-points): 16 s (bands at 24 k-points) and 16 s (bands at 17 k-points) on 4 vCPUs (Intel Xeon).", "Together these used 17 vCPU-minutes."]}}